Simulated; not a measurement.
{"formula": "K2Sn2O3", "space_group": "I2_13", "property": "Seebeck coefficient against doping and temperature", "of": {"carriers": "electrons"}, "method": {"name": "Boltzmann equation at a constant relaxation time, on HSE06's bands with spin–orbit coupling, as our own script fitted them to its levels and r²SCAN's", "program": "The DFT code and BoltzTraP2 26.3.1", "known_error": "In our only tests with gaps over 1 eV in r²SCAN, on three oxides and TiCoSb, whose gaps reach 2.2 eV, it fell short of all 14 measured coefficients, typically by a third."}, "notes": ["BoltzTraP2 interpolated the bands from 121 k-points that symmetry leaves distinct, and misses further points near the edges by about 1 meV.", "Each mass is that of one parabolic band with as many electrons and the same conductivity or Seebeck coefficient.", "While one sign of carrier conducts, the coefficient depends on how the relaxation time changes with energy, and not on its length. The second set of values has scattering in proportion to the density of states, which in doped crystals missed measurements by more, nearly always falling short, and sometimes had the wrong sign.", "Doping only moves the Fermi level in the static crystal's bands, which is crude at 10²¹ per cm³. Phonon drag and polarons are left out, and whether the crystal can be so doped or so heated isn't calculated.", "The remaining notes are on the crystal's structure and ground state.", "The gap in r²SCAN is typically 20 to 30% too narrow, by our tests."], "caution": "Some of these results are doubtful; see the notes after them.", "values": {"net_doping_per_cm3": [1e+18, 1e+19, 1e+20, 1e+21], "seebeck_coefficient_microvolt_per_K": {"300 K": [-502, -306, -130, -62], "600 K": [-615, -418, -234, -113], "900 K": [-694, -497, -306, -148]}, "seebeck_coefficient_with_scattering_by_density_of_states_microvolt_per_K": {"300 K": [-460, -262, -82, -15], "600 K": [-533, -335, -146, -38], "900 K": [-592, -394, -203, -72]}, "conductivity_over_relaxation_time_1e18_per_ohm_m_s": {"300 K": [0.027, 0.28, 3.0, 30], "600 K": [0.029, 0.29, 3.0, 29], "900 K": [0.029, 0.29, 2.9, 27]}, "undoped_seebeck_coefficient_microvolt_per_K": {"900 K": 526}, "undoped_seebeck_coefficient_with_scattering_by_density_of_states_microvolt_per_K": {"900 K": 954}, "undoped_conductivity_over_relaxation_time_1e18_per_ohm_m_s": {"900 K": 8.8e-05}, "undoped_carriers_of_each_sign_per_cm3": {"900 K": 740000000000000.0}, "fermi_level_above_the_conduction_band_bottom_eV": {"300 K": [-0.09, -0.03, 0.07, 0.26], "600 K": [-0.23, -0.11, 0.03, 0.24], "900 K": [-0.4, -0.22, -0.03, 0.21]}, "conductivity_mass_in_electron_masses": {"300 K": [1.0, 1.0, 0.93, 0.95], "600 K": [0.96, 0.96, 0.94, 0.99], "900 K": [0.98, 0.98, 0.98, 1.0]}, "seebeck_mass_in_electron_masses": {"300 K": [1.1, 1.1, 1.1, 2.1], "600 K": [1.3, 1.3, 1.4, 2.1], "900 K": [1.6, 1.6, 1.7, 2.0]}, "highest_power_factor_over_relaxation_time_1e10_W_per_m_K2_s": {"300 K": 12, "600 K": 36, "900 K": 59}, "doping_at_that_power_factor_per_cm3": {"300 K": 1e+21, "600 K": 1e+21, "900 K": 1e+21}, "seebeck_coefficient_at_that_power_factor_microvolt_per_K": {"300 K": -62, "600 K": -113, "900 K": -148}, "with_a_coefficient_of_at_least_100_microvolt_per_K": {"highest_power_factor_over_relaxation_time_1e10_W_per_m_K2_s": {"300 K": 5.5}, "doping_at_that_power_factor_per_cm3": {"300 K": 2e+20}, "seebeck_coefficient_at_that_power_factor_microvolt_per_K": {"300 K": -101}}, "gap_of_these_bands_eV": 1.75}, "structure": {"cell": {"a": 8.362}, "sites": [["K", "8a", 0.0093, 0.0093, 0.0093], ["Sn", "8a", 0.2449, 0.2449, 0.2449], ["O", "12b", 0.2668, 0, 0.25]], "relaxed_in": "r²SCAN", "starting_structure": "a calculated one from the Materials Project"}, "ground_state": {"method": "r²SCAN", "program": "dft", "energy_above_hull_meV_per_atom": 0, "magnetic_order": "none"}, "notes_on_the_results": {"notes": ["The bands are r²SCAN's, corrected by a fit to HSE06's own levels at 34 k-points. Near the edges the fit misses a point that is left out of it by about 1 meV, on average.", "The bands have a gap of 1.75 eV, against a gap of 1.40 eV in r²SCAN with spin–orbit coupling.", "Within 0.3 eV of their bottom, the conduction bands have minima at a point near k = (0.93, 0, 0) (one valley, in one spin–orbit branch), at a point near k = (0.92, 0, 0.02) (one valley, in one spin–orbit branch, 0.19 eV higher) and at H (one valley, 0.21 eV higher). Here k is in the reciprocal axes of the conventional cell. Valleys with a barrier of under 15 meV between them count as one. Where the coupling parts the spins, a valley that is named for a point may lie beside it.", "The undoped values hang on the gap, and the coefficient above all on the assumption that electrons and holes have the same relaxation time. At 900 K they hold only for a perfect crystal, since a real one's defects can outnumber so few carriers. At 900 K the coefficient can be tens of μV/K off, since the sums count no state over 18 kT from the Fermi level. At 300 and 600 K the gap is too wide for the sums to give them.", "The highest power factor is sought among the dopings of 10¹⁷ to 10²¹ per cm³ that give the coefficient the carriers' own sign, and leave the Fermi level within 0.5 eV of the gap. At 300, 600 and 900 K it is still rising at one of those limits. At 300 K its coefficient is under 100 μV/K in size, so the carriers' own conduction of heat would leave a poor thermoelectric."]}, "run_times": {"this_property": ["r²SCAN+SOC single point with band energies, 4 runs (14 atoms, 32 k-points): from 12 s (bands at 11 k-points) to 37 s (bands at 61 k-points) on 16 vCPUs (Intel Xeon), summing to 1.7 min.", "r²SCAN+SOC single point with band energies, 2 runs (14 atoms, 32 k-points): 19 s (bands at 4 k-points) and 38 s (bands at 2 k-points) on 4 vCPUs.", "Gaussian-process model of a hybrid's correction to the bands, 3 runs: 1 to 2 s each on 4 vCPUs (AMD EPYC), summing to 4 s.", "HSE06+SOC single point with band energies, 3 runs (14 atoms, 3×3×3 k-mesh, light settings): from 63 s (bands at 9 k-points) to 1.8 min (bands at 12 k-points) on 32 vCPUs, summing to 4.4 min.", "BoltzTraP2, band interpolation and Boltzmann transport (14 atoms, 10 bands, 121 irreducible k-points): 4 s on 4 vCPUs (AMD EPYC).", "BoltzTraP2, band interpolation and search for valleys (14 atoms, 10 bands, 121 irreducible k-points): 5 s on 4 vCPUs (AMD EPYC).", "Together these used 2.9 vCPU-hours."]}}